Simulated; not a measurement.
{"formula": "KNa7Pb2O7", "space_group": "P2_1/c", "property": "Bader charges", "method": {"name": "r²SCAN, with Bader's analysis of the density", "program": "our DFT code", "known_error": "In our tests on over 100 crystals, our DFT code's and VASP's mean charges of an element differed by 0.01 e in the median, and by about 0.3 e at most, in perchlorates, where our DFT code's match a calculation with all the electrons."}, "notes": ["Sites are numbered by element in the order of the structure's list, and are given only where an element's atoms differ by 0.05 e or more.", "A Bader charge is not an oxidation state: in a salt it's usually smaller, and in an alloy it also counts how the atoms share the space.", "Our own script averages the atoms' charges, and gives any maximum of the density on a bond between two like atoms of a non-metal or metalloid to those atoms.", "The values leave out spin–orbit coupling.", "The remaining notes are on the crystal's structure and ground state.", "The gap in r²SCAN is typically 20 to 30% too narrow, by our tests."], "structure": {"cell": {"a": 17.522, "b": 5.929, "c": 10.601, "beta": 90.34}, "sites": [["K", "4e", 0.0362, 0.0178, 0.3605], ["Na", "4e", 0.0793, 0.0586, 0.0703], ["Na", "4e", 0.2059, 0.0978, 0.4092], ["Na", "4e", 0.2461, 0.6432, 0.542], ["Na", "4e", 0.3055, 0.1799, 0.6672], ["Na", "4e", 0.3218, 0.7148, 0.7944], ["Na", "4e", 0.3641, 0.1662, 0.9209], ["Na", "4e", 0.4711, 0.1696, 0.1865], ["Pb", "4e", 0.1425, 0.5664, 0.2492], ["Pb", "4e", 0.4225, 0.686, 0.0593], ["O", "4e", 0.0469, 0.516, 0.3611], ["O", "4e", 0.1182, 0.0654, 0.5717], ["O", "4e", 0.1665, 0.5916, 0.7215], ["O", "4e", 0.2401, 0.0449, 0.8452], ["O", "4e", 0.3191, 0.5287, 0.9852], ["O", "4e", 0.3613, 0.5117, 0.6191], ["O", "4e", 0.4165, 0.5123, 0.242]], "relaxed_in": "r²SCAN", "starting_structure": "a calculated one from the Materials Project"}, "values": {"mean_charges_e": {"K": 0.82, "Na": 0.85, "Pb": 1.36, "O": -1.36}, "charges_of_unlike_sites_e": {"Pb1": 1.78, "Pb2": 0.95, "O1": -1.29, "O2": -1.29, "O3": -1.31, "O4": -1.33, "O5": -1.43, "O6": -1.44, "O7": -1.43}, "mean_basin_volumes_Å3": {"K": 19.4, "Na": 9.2, "Pb": 25.1, "O": 20.1}}, "ground_state": {"method": "r²SCAN", "program": "our DFT code", "energy_above_hull_meV_per_atom": 2, "magnetic_order": "none"}, "run_times": {"this_property": ["Our DFT code, r²SCAN single point with Bader charges (68 atoms, 40 k-points): 1.7 min on 16 vCPUs (Intel Xeon)."]}}